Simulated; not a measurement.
{"series": "XPS lines: N in place of O at the interface, for amorphous Al₂O₃ between electrodes, by the electrode", "what_changes": "the electrode. The atom with the hole differs too, as each member says", "about": "These values are gathered from the members' own records, and the series may have further members that aren't given here. A pair of members is compared in the methods that have both. The methods disagree on it if two put it in opposite orders, each by more than any stated margin, and it's otherwise too close to tell if one is within that margin. Signs are counted likewise. A percentage is null where the mean size is within the margin. Agreement between methods doesn't show that they're right.", "quantities": [{"quantity": "the change that the defect makes in an atom's Al 2p binding energy, in eV", "methods_and_checks": ["XPS binding energies by ΔSCF in VASP 6.6.1, with plane waves to 420 eV and PAW potentials, in the meta-GGA r²SCAN, the meta-GGA LAK and the GGA PBEsol, each self-consistent. A binding energy is the total energy with one core electron taken from one atom, less the ground state's, with the atoms held. The valence electrons relax about the hole. The hole is spherical and has no spin, and the other core electrons are frozen, so there are no multiplets, spin–orbit splittings, satellites or widths. The structures were relaxed beforehand in our DFT code's r²SCAN. The runs have the one k-point (¼, ¼, 0), 0.2 eV of Gaussian smearing and no spin. The electron goes to the Fermi level, so the cell stays neutral. The hole's periodic images are removed by this study's own model of a Gaussian charge between grounded plates, with the oxide's calculated optical permittivity. The metal's electrons screen the hole, partly on its own atom, whose gain is counted in the bands within about 1 eV of the Fermi level. Holes are made only in the metal and within about 5.5 Å of it, since in so small a cell a further one and its images can pull the oxide's conduction band down to the Fermi level. The defect has the lowest form that a search found near its site, from starts that were built by rule or proposed by learned potentials. It's named as it was built, and its bonds show what it became. Only a few of the added and near atoms have a hole. Most near ones were picked for a bond to an added atom or for the largest change of their potential in our DFT code, so they aren't typical. The Fermi level sets its charge. Its own images are removed by that model too, with the static permittivity and a charge that is fitted to the far atoms' levels. Each binding energy is calculated as a difference from the same line in a gas, and put on an absolute scale by the measured Al 2p at 79.33 eV in Al(C₅H₇O₂)₃ (as given in Schaaf, Lawrence Berkeley Laboratory preprint LBL-4176, 1975, on an old scale that is probably about 0.2 eV low). A shift uses no measured value. Against measurements, this study's HSE06 values (r²SCAN's at metals) were off on average by 0.32 eV (28.4%) in 55 shifts of atoms at interfaces or defects (with the right sign in 50 of the 51 of 0.3 eV or more), 0.33 eV (12.1%) in 16 shifts between layers (with the right sign in 16 of the 16 of 0.3 eV or more) and 0.42 eV (42% of a typical shift of 1 eV) in 38 lines counted from another element's or from a metal's Fermi level. Our marks are 25% with nine right signs in ten for each of the first two groups, and 0.5 eV for the third. By those, the first misses. Without GeO₂'s values, whose miss led us to change Ge's PAW file, the first group was 0.29 eV (26.6%) off, and the first misses. 49 more measured values have no calculated one. A measured peak's assignment to a bonding is itself often inferred, and some were measured on another shell, as Ga's and Ge's 3d. As a test of the frozen core, HSE06's shifts between gas molecules were set against all-electron ΔSCF in PySCF: Al 2p was, on average over 2 shifts, 0.15 eV (12%) off. Each value is one atom's, in one small model, and atoms of one bonding differ by a few tenths of an eV in a glass. The core is frozen but for the hole."], "members": [{"member": "Mo(110) with 6.2 more O per nm²: N in place of O (built at O150), 1.0 Å outside the electrode's outer plane at interface 1: Al113, bonded to the added N, with bonds to four O and one N", "note": "With the defect, N260 lies 2.2 Å from the site of O150, on which it was put; 4 bonds beyond the defect's own atoms have formed or broken, so the changes include a rearrangement of the stack.", "r²SCAN": -0.39, "LAK": -0.35, "PBEsol": -0.39}, {"member": "TiN(001) with 5.2 more O per nm²: N in place of O (built at O302), 1.9 Å into the amorphous Al₂O₃ from the electrode's outer plane at interface 1: Al277, bonded to the added N, with bonds to three O and one N", "r²SCAN": -0.66, "LAK": -0.68, "PBEsol": -0.62}, {"member": "TiN(001): N in place of O (built at O237), 2.1 Å into the amorphous Al₂O₃ from the electrode's outer plane at interface 1: Al170, bonded to the added N, with bonds to three O and one N", "r²SCAN": -1.05, "LAK": -1.08, "PBEsol": -0.93}, {"member": "W(110) with 6.2 more O per nm²: N in place of O (built at O244), 1.2 Å outside the electrode's outer plane at interface 1: Al141, bonded to the added N, with bonds to three O and one N", "r²SCAN": -0.67, "LAK": -0.68, "PBEsol": -0.64}], "agreement": {"margin": 0.1, "all methods": {"on_each_member's_sign": {"agree": 4, "disagree": 0}, "on_each_pair's_order": {"agree": 5, "disagree": 0, "too_close_to_tell": 1}}, "LAK against r²SCAN": {"on_each_member's_sign": {"agree": 4, "disagree": 0}, "on_each_pair's_order": {"agree": 5, "disagree": 0, "too_close_to_tell": 1}, "mean_difference": -0.005, "mean_absolute_difference_as_percent_of_the_mean_size": 3.6, "mean_absolute_difference_in_changes_between_members_as_percent_of_their_mean_size": 11.1}, "PBEsol against r²SCAN": {"on_each_member's_sign": {"agree": 4, "disagree": 0}, "on_each_pair's_order": {"agree": 5, "disagree": 0, "too_close_to_tell": 1}, "mean_difference": 0.0475, "mean_absolute_difference_as_percent_of_the_mean_size": 6.9, "mean_absolute_difference_in_changes_between_members_as_percent_of_their_mean_size": 18.6}}}, {"quantity": "the added atom's N 1s binding energy from the Fermi level, in eV", "methods_and_checks": ["XPS binding energies by ΔSCF in VASP 6.6.1, with plane waves to 420 eV and PAW potentials, in the meta-GGA r²SCAN, the meta-GGA LAK and the GGA PBEsol, each self-consistent. A binding energy is the total energy with one core electron taken from one atom, less the ground state's, with the atoms held. The valence electrons relax about the hole. The hole is spherical and has no spin, and the other core electrons are frozen, so there are no multiplets, spin–orbit splittings, satellites or widths. The structures were relaxed beforehand in our DFT code's r²SCAN. The runs have the one k-point (¼, ¼, 0), 0.2 eV of Gaussian smearing and no spin. The electron goes to the Fermi level, so the cell stays neutral. The hole's periodic images are removed by this study's own model of a Gaussian charge between grounded plates, with the oxide's calculated optical permittivity. The metal's electrons screen the hole, partly on its own atom, whose gain is counted in the bands within about 1 eV of the Fermi level. Holes are made only in the metal and within about 5.5 Å of it, since in so small a cell a further one and its images can pull the oxide's conduction band down to the Fermi level. The defect has the lowest form that a search found near its site, from starts that were built by rule or proposed by learned potentials. It's named as it was built, and its bonds show what it became. Only a few of the added and near atoms have a hole. Most near ones were picked for a bond to an added atom or for the largest change of their potential in our DFT code, so they aren't typical. The Fermi level sets its charge. Its own images are removed by that model too, with the static permittivity and a charge that is fitted to the far atoms' levels. Each binding energy is calculated as a difference from the same line in a gas, and put on an absolute scale by the measured N 1s at 405.56 eV in NH₃ (as given in Huang, J. Chem. Theory Comput., 20, 7990, 2024). A shift uses no measured value. Against measurements, this study's HSE06 values (r²SCAN's at metals) were off on average by 0.32 eV (28.4%) in 55 shifts of atoms at interfaces or defects (with the right sign in 50 of the 51 of 0.3 eV or more), 0.33 eV (12.1%) in 16 shifts between layers (with the right sign in 16 of the 16 of 0.3 eV or more) and 0.42 eV (42% of a typical shift of 1 eV) in 38 lines counted from another element's or from a metal's Fermi level. Our marks are 25% with nine right signs in ten for each of the first two groups, and 0.5 eV for the third. By those, the first misses. Without GeO₂'s values, whose miss led us to change Ge's PAW file, the first group was 0.29 eV (26.6%) off, and the first misses. 49 more measured values have no calculated one. A measured peak's assignment to a bonding is itself often inferred, and some were measured on another shell, as Ga's and Ge's 3d. As a test of the frozen core, HSE06's shifts between gas molecules were set against all-electron ΔSCF in PySCF: N 1s was, on average over 5 shifts, 0.07 eV (2%) off. Each value is one atom's, in one small model, and atoms of one bonding differ by a few tenths of an eV in a glass. The core is frozen but for the hole."], "members": [{"member": "Mo(110) with 6.2 more O per nm²: N in place of O (built at O150), 1.0 Å outside the electrode's outer plane at interface 1: N260, added, with bonds to three Mo and one Al", "note": "With the defect, N260 lies 2.2 Å from the site of O150, on which it was put; 4 bonds beyond the defect's own atoms have formed or broken, so the changes include a rearrangement of the stack.", "r²SCAN": 396.3, "LAK": 396.15, "PBEsol": 396.67}, {"member": "TiN(001) with 5.2 more O per nm²: N in place of O (built at O302), 1.9 Å into the amorphous Al₂O₃ from the electrode's outer plane at interface 1: N313, added, with bonds to two Al and one Ti", "r²SCAN": 395.21, "LAK": 395.16, "PBEsol": 395.48}, {"member": "TiN(001): N in place of O (built at O237), 2.1 Å into the amorphous Al₂O₃ from the electrode's outer plane at interface 1: N301, added, with bonds to three Al and one Ti", "r²SCAN": 396.38, "LAK": 396.41, "PBEsol": 396.53}, {"member": "W(110) with 6.2 more O per nm²: N in place of O (built at O244), 1.2 Å outside the electrode's outer plane at interface 1: N260, added, with bonds to three W and one Al", "r²SCAN": 396.73, "LAK": 396.63, "PBEsol": 397.07}], "agreement": {"margin": 0.1, "all methods": {"on_each_member's_sign": {"agree": 4, "disagree": 0}, "on_each_pair's_order": {"agree": 5, "disagree": 1}}, "LAK against r²SCAN": {"on_each_member's_sign": {"agree": 4, "disagree": 0}, "on_each_pair's_order": {"agree": 5, "disagree": 0, "too_close_to_tell": 1}, "mean_difference": -0.0675, "mean_absolute_difference_as_percent_of_the_mean_size": 0.0, "mean_absolute_difference_in_changes_between_members_as_percent_of_their_mean_size": 12.7}, "PBEsol against r²SCAN": {"on_each_member's_sign": {"agree": 4, "disagree": 0}, "on_each_pair's_order": {"agree": 5, "disagree": 0, "too_close_to_tell": 1}, "mean_difference": 0.282, "mean_absolute_difference_as_percent_of_the_mean_size": 0.1, "mean_absolute_difference_in_changes_between_members_as_percent_of_their_mean_size": 15.7}}}, {"quantity": "the change that the defect makes in an atom's O 1s binding energy, in eV", "methods_and_checks": ["XPS binding energies by ΔSCF in VASP 6.6.1, with plane waves to 420 eV and PAW potentials, in the meta-GGA r²SCAN, the meta-GGA LAK and the GGA PBEsol, each self-consistent. A binding energy is the total energy with one core electron taken from one atom, less the ground state's, with the atoms held. The valence electrons relax about the hole. The hole is spherical and has no spin, and the other core electrons are frozen, so there are no multiplets, spin–orbit splittings, satellites or widths. The structures were relaxed beforehand in our DFT code's r²SCAN. The runs have the one k-point (¼, ¼, 0), 0.2 eV of Gaussian smearing and no spin. The electron goes to the Fermi level, so the cell stays neutral. The hole's periodic images are removed by this study's own model of a Gaussian charge between grounded plates, with the oxide's calculated optical permittivity. The metal's electrons screen the hole, partly on its own atom, whose gain is counted in the bands within about 1 eV of the Fermi level. Holes are made only in the metal and within about 5.5 Å of it, since in so small a cell a further one and its images can pull the oxide's conduction band down to the Fermi level. The defect has the lowest form that a search found near its site, from starts that were built by rule or proposed by learned potentials. It's named as it was built, and its bonds show what it became. Only a few of the added and near atoms have a hole. Most near ones were picked for a bond to an added atom or for the largest change of their potential in our DFT code, so they aren't typical. The Fermi level sets its charge. Its own images are removed by that model too, with the static permittivity and a charge that is fitted to the far atoms' levels. Each binding energy is calculated as a difference from the same line in a gas, and put on an absolute scale by the measured O 1s at 539.9 eV in H₂O (as given in Huang, J. Chem. Theory Comput., 20, 7990, 2024). A shift uses no measured value. Against measurements, this study's HSE06 values (r²SCAN's at metals) were off on average by 0.32 eV (28.4%) in 55 shifts of atoms at interfaces or defects (with the right sign in 50 of the 51 of 0.3 eV or more), 0.33 eV (12.1%) in 16 shifts between layers (with the right sign in 16 of the 16 of 0.3 eV or more) and 0.42 eV (42% of a typical shift of 1 eV) in 38 lines counted from another element's or from a metal's Fermi level. Our marks are 25% with nine right signs in ten for each of the first two groups, and 0.5 eV for the third. By those, the first misses. Without GeO₂'s values, whose miss led us to change Ge's PAW file, the first group was 0.29 eV (26.6%) off, and the first misses. 49 more measured values have no calculated one. A measured peak's assignment to a bonding is itself often inferred, and some were measured on another shell, as Ga's and Ge's 3d. Of the shifts in the first two groups, O's 12 were 0.50 eV (32.1%) off. As a test of the frozen core, HSE06's shifts between gas molecules were set against all-electron ΔSCF in PySCF: O 1s was, on average over 15 shifts, 0.02 eV (1%) off. Each value is one atom's, in one small model, and atoms of one bonding differ by a few tenths of an eV in a glass. The core is frozen but for the hole."], "members": [{"member": "Mo(110) with 6.2 more O per nm²: N in place of O (built at O150), 1.0 Å outside the electrode's outer plane at interface 1: O147, 3.5 Å from the defect's centre, with bonds to four Al", "note": "With the defect, N260 lies 2.2 Å from the site of O150, on which it was put; 4 bonds beyond the defect's own atoms have formed or broken, so the changes include a rearrangement of the stack.", "r²SCAN": -0.26, "LAK": -0.24, "PBEsol": -0.23}, {"member": "TiN(001): N in place of O (built at O237), 2.1 Å into the amorphous Al₂O₃ from the electrode's outer plane at interface 1: O150, 2.6 Å from the defect's centre, with bonds to three Al", "r²SCAN": -0.44, "LAK": -0.45, "PBEsol": -0.41}, {"member": "W(110) with 6.2 more O per nm²: N in place of O (built at O244), 1.2 Å outside the electrode's outer plane at interface 1: O121, 2.8 Å from the defect's centre, with bonds to three Al", "r²SCAN": -0.2, "LAK": -0.19, "PBEsol": -0.19}], "agreement": {"margin": 0.1, "all methods": {"on_each_member's_sign": {"agree": 3, "disagree": 0}, "on_each_pair's_order": {"agree": 2, "disagree": 0, "too_close_to_tell": 1}}, "LAK against r²SCAN": {"on_each_member's_sign": {"agree": 3, "disagree": 0}, "on_each_pair's_order": {"agree": 2, "disagree": 0, "too_close_to_tell": 1}, "mean_difference": 0.00667, "mean_absolute_difference_as_percent_of_the_mean_size": 4.4, "mean_absolute_difference_in_changes_between_members_as_percent_of_their_mean_size": 12.5}, "PBEsol against r²SCAN": {"on_each_member's_sign": {"agree": 3, "disagree": 0}, "on_each_pair's_order": {"agree": 2, "disagree": 0, "too_close_to_tell": 1}, "mean_difference": 0.0233, "mean_absolute_difference_as_percent_of_the_mean_size": 7.8, "mean_absolute_difference_in_changes_between_members_as_percent_of_their_mean_size": 8.3}}}, {"quantity": "the change that the defect makes in an atom's Ti 2p binding energy, in eV", "methods_and_checks": ["XPS binding energies by ΔSCF in VASP 6.6.1, with plane waves to 420 eV and PAW potentials, in the meta-GGA r²SCAN, the meta-GGA LAK and the GGA PBEsol, each self-consistent. A binding energy is the total energy with one core electron taken from one atom, less the ground state's, with the atoms held. The valence electrons relax about the hole. The hole is spherical and has no spin, and the other core electrons are frozen, so there are no multiplets, spin–orbit splittings, satellites or widths. The structures were relaxed beforehand in our DFT code's r²SCAN. The runs have the one k-point (¼, ¼, 0), 0.2 eV of Gaussian smearing and no spin. The electron goes to the Fermi level, so the cell stays neutral. The hole's periodic images are removed by this study's own model of a Gaussian charge between grounded plates, with the oxide's calculated optical permittivity. The metal's electrons screen the hole, partly on its own atom, whose gain is counted in the bands within about 1 eV of the Fermi level. Holes are made only in the metal and within about 5.5 Å of it, since in so small a cell a further one and its images can pull the oxide's conduction band down to the Fermi level. The defect has the lowest form that a search found near its site, from starts that were built by rule or proposed by learned potentials. It's named as it was built, and its bonds show what it became. Only a few of the added and near atoms have a hole. Most near ones were picked for a bond to an added atom or for the largest change of their potential in our DFT code, so they aren't typical. The Fermi level sets its charge. Its own images are removed by that model too, with the static permittivity and a charge that is fitted to the far atoms' levels. Each binding energy is calculated as a difference from the same line in a gas, and put on an absolute scale by the measured Ti 2p₃/₂ at 465.4 eV in TiCl₄ (as given in Kahk, Faraday Discuss., 236, 364, 2022). A shift uses no measured value. Against measurements, this study's HSE06 values (r²SCAN's at metals) were off on average by 0.32 eV (28.4%) in 55 shifts of atoms at interfaces or defects (with the right sign in 50 of the 51 of 0.3 eV or more), 0.33 eV (12.1%) in 16 shifts between layers (with the right sign in 16 of the 16 of 0.3 eV or more) and 0.42 eV (42% of a typical shift of 1 eV) in 38 lines counted from another element's or from a metal's Fermi level. Our marks are 25% with nine right signs in ten for each of the first two groups, and 0.5 eV for the third. By those, the first misses. Without GeO₂'s values, whose miss led us to change Ge's PAW file, the first group was 0.29 eV (26.6%) off, and the first misses. 49 more measured values have no calculated one. A measured peak's assignment to a bonding is itself often inferred, and some were measured on another shell, as Ga's and Ge's 3d. As a test of the frozen core, HSE06's shifts between gas molecules were set against all-electron ΔSCF in PySCF: Ti 2p was, in one shift, 0.29 eV (7%) too large. Each value is one atom's, in one small model, and atoms of one bonding differ by a few tenths of an eV in a glass. The core is frozen but for the hole."], "members": [{"member": "TiN(001) with 5.2 more O per nm²: N in place of O (built at O302), 1.9 Å into the amorphous Al₂O₃ from the electrode's outer plane at interface 1: Ti117, bonded to the added N, with bonds to six N", "r²SCAN": -0.54, "LAK": -0.54, "PBEsol": -0.51}, {"member": "TiN(001): N in place of O (built at O237), 2.1 Å into the amorphous Al₂O₃ from the electrode's outer plane at interface 1: Ti123, bonded to the added N, with bonds to six N", "r²SCAN": 0.23, "LAK": 0.26, "PBEsol": 0.17}], "agreement": {"margin": 0.1, "all methods": {"on_each_member's_sign": {"agree": 2, "disagree": 0}, "on_each_pair's_order": {"agree": 1, "disagree": 0}}, "LAK against r²SCAN": {"on_each_member's_sign": {"agree": 2, "disagree": 0}, "on_each_pair's_order": {"agree": 1, "disagree": 0}, "mean_difference": 0.015, "mean_absolute_difference_as_percent_of_the_mean_size": 3.9, "mean_absolute_difference_in_changes_between_members_as_percent_of_their_mean_size": 3.9}, "PBEsol against r²SCAN": {"on_each_member's_sign": {"agree": 2, "disagree": 0}, "on_each_pair's_order": {"agree": 1, "disagree": 0}, "mean_difference": -0.015, "mean_absolute_difference_as_percent_of_the_mean_size": 11.7, "mean_absolute_difference_in_changes_between_members_as_percent_of_their_mean_size": 11.7}}}]}